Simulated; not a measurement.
{"formula": "ScMnGe", "space_group": "P-62m", "property": "dilute substitutional solute", "of": {"solute": "Ga"}, "method": {"name": "r²SCAN supercell, relaxed in a fixed cell and corrected for its strain", "program": "dft", "known_error": "In pure non-magnetic metals, plain r²SCAN missed 22 measured heats of solution by 0.13 eV on average and up to 0.5, 32 changes of volume by 0.6 Å³ and up to 3.8, with transition metals' the worst, and 18 bindings with a vacancy by 0.07 eV and up to 0.2, and all three heats at saturation were 0.3 to 0.7 eV too high; no compound was checked; no magnet was checked in this functional."}, "notes": ["One atom of Ga took the place of one of Ge or Mn or Sc in an antiferromagnetic supercell of 72 atoms that repeats every 10.4 Å, and the atoms were relaxed in the fixed cell. Each of nine unlike sites was calculated.", "An element's sites are numbered in the order in which the structure lists them.", "The remaining notes are on the crystal's structure and ground state.", "r²SCAN can give a metal moments that are too large, or that the real one lacks, and can choose the wrong order.", "r²SCAN's large moments on Mn made several metals' volumes over 5% too large in our tests."], "caution": "The crystal's structure or ground state is in some doubt; see the notes after the results.", "values": {"replaces": "Ge", "site": ["Ge", "1a", 0, 0, 0], "heat_of_solution_from_its_element_eV": -1.14, "chemical_potential_of_the_replaced_atom_for_that_heat_from_its_element_eV": -1.44, "heat_of_solution_at_saturation_eV": -0.26, "change_of_volume_Å3_per_solute_atom": 1.7}, "structure": {"cell": {"a": 6.725, "c": 3.966}, "sites": [["Sc", "3f", 0.4185, 0, 0], ["Mn", "3g", 0.7583, 0, 0.5], ["Ge", "1a", 0, 0, 0], ["Ge", "2d", "1/3", "2/3", 0.5]], "relaxed_in": "r²SCAN", "starting_structure": "a calculated one from the Materials Project"}, "ground_state": {"method": "r²SCAN", "program": "dft", "energy_above_hull_meV_per_atom": 0, "magnetic_order": "antiferromagnetic"}, "notes_on_the_results": {"notes": ["Its heat of solution on Ge1 is −1.14 eV, counted from α-Ga (space group Cmce), so dissolving it gives off heat. That is for the growth of the host that favours the solute most, with a chemical potential, counted from the element at 0 K, of −1.44 eV for Ge, in equilibrium with elemental Mn and solid Sc₅Ge₃ from the Materials Project. The heat would be −0.87 eV on Ge2, −0.84 eV on Ge2, 0.18 eV on Mn, 0.27 eV on Mn, 0.27 eV on Mn, 0.64 eV on Sc, 0.66 eV on Sc and 0.83 eV on Sc, in the growth that favours each. So those differences needn't be site preferences. The Ga prefers the site of Ge1 to that of Mn by 1.57 eV where the host is grown poorest in Ge, the site of Ge1 to that of Mn by 0.04 eV where it is poorest in Mn, and the site of Ge1 to that of Mn by 0.09 eV where it is poorest in Sc. At saturation the heat on Ge1 is −0.26 eV, with chemical potentials, counted from the elements at 0 K, of −0.47 eV for Ga and −1.03 eV for Ge, in equilibrium with solid ScMnGa from our own calculations. That heat depends on how stable solid ScMnGa really is, for which only a predicted structure was used. With little or no cost even then, it may dissolve far beyond the dilute limit, or form a compound that isn't listed.", "With the Ga on Ge1, relaxing moves the nearest atoms: 6 Mn by 0.01 Å outwards; 3 Sc by under 0.01 Å. The Ga stays on the site, and as nearest neighbours has 6 Mn at 2.56 to 2.59 Å and 3 Sc at 2.78 to 2.83 Å. By the cell's stress and the host's bulk modulus, each atom of Ga would swell the crystal by 1.7 Å³, or 10% of a mean atom's volume. The Ga itself has next to no moment. The cell has a net moment of 0.11 μB.", "On Ge2 the Ga would change the volume by +1.9 Å³, and has 3 Mn at 2.59 to 2.63 Å and 6 Sc at 2.82 to 2.85 Å. On Ge2 it would change the volume by +1.8 Å³, and has 3 Mn at 2.60 to 2.62 Å and 6 Sc at 2.82 Å. On Mn it would change the volume by −0.1 Å³, and has 4 Ge at 2.60 to 2.73 Å, 2 Mn at 2.80 Å and 6 Sc at 3.08 to 3.11 Å. On Mn it would change the volume by +0.2 Å³, and has 4 Ge at 2.60 to 2.70 Å, 2 Mn at 2.79 Å and 4 Sc at 3.07 Å. On Sc it would change the volume by −1.1 Å³, and has 5 Ge at 2.74 to 2.97 Å, 6 Mn at 2.90 to 3.32 Å and 2 Sc at 3.27 to 3.30 Å.", "No site between the atoms was calculated. Each cell was relaxed again after the Ga had been pushed 0.3 Å off its place, so that no symmetry could hold it. That gained no more than 0.02 eV. A lower form may still have been missed. Zero-point motion and the entropy of vibrations are left out.", "The remaining notes are on the crystal's structure and ground state.", "In its magnetic order, a distortion strains the crystal by up to 0.4% and shifts atoms by up to 0.03 Å, which is averaged out in the structure that is given."]}, "run_times": {"this_property": ["Choice of a supercell: 3 s on 16 vCPUs (AMD EPYC).", "r²SCAN single point (18 atoms, 512 k-points, spin-polarised): 79 s on 16 vCPUs (AMD EPYC).", "r²SCAN single point, 11 runs (spin-polarised): from 63 s (18 atoms, 512 k-points) to 13 min (72 atoms, 128 k-points) on 16 vCPUs, summing to 84 min.", "r²SCAN relaxation in a fixed cell, 27 runs (72 atoms, 18 k-points, spin-polarised): from 1.8 min (4 steps) to 4.8 min (5 steps) on 16 vCPUs (AMD EPYC), summing to 83 min.", "Together these used 45 vCPU-hours.", "Its runs, timed or not, include those on the perfect crystal, but not any shared ones behind its elements' energies and its competing phases."]}}